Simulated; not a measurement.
{"material": "amorphous Sb₅₇Te₂₈Se₁₅", "nominal_atomic_percent": {"Sb": 57.0, "Se": 15.0, "Te": 28.0}, "how_its_cells_were_made": "A learned potential (a NEP) cooled 6 melts of about 100 atoms (starting temperature 1200 K) at 0.7 to 6.3 K/ps, under 0.3 GPa, and another, PET-MAD, annealed them. VASP, in r²SCAN+rVV10 without spin, then relaxed each glass's atoms and volume at 0 K. The melts were cooled under a load, which was chosen to bring six trial glasses near their measured densities. So fast a quench leaves more disorder than a real glass has, and the composition may really crystallise or unmix.", "cell": "Number 2 of 6. One cell's values scatter about the glass's.", "atoms_in_the_cell": {"Sb": 58, "Se": 15, "Te": 28}, "structure": {"method": "A learned potential's quench, last relaxed in r²SCAN+rVV10 by our DFT code.", "cubic_cell_side_angstrom": 14.989, "positions_angstrom": {"Sb": [[6.51, 14.97, 5.32], [3.42, 2.98, 8.49], [12.96, 9.44, 6.51], [10.86, 12.03, 9.54], [1.56, 2.98, 4.65], [6.28, 14.18, 13.37], [2.53, 13.73, 12.91], [2.8, 6.45, 2.51], [5.56, 1.96, 11.83], [8.13, 7.5, 6.08], [6.91, 5.1, 0.97], [2.53, 13.4, 2.86], [2.46, 5.0, 12.48], [2.9, 7.94, 12.42], [10.5, 10.98, 0.19], [11.05, 1.4, 5.03], [12.15, 12.55, 5.19], [12.48, 7.38, 10.15], [6.34, 9.02, 9.7], [7.47, 5.58, 8.19], [9.2, 14.24, 13.32], [14.28, 10.74, 13.36], [13.01, 3.97, 4.45], [0.0, 14.47, 14.18], [7.14, 2.71, 2.6], [11.9, 1.09, 7.79], [6.77, 10.06, 6.75], [14.44, 10.88, 8.57], [4.81, 0.57, 9.36], [9.94, 0.57, 10.79], [5.41, 13.92, 2.77], [2.18, 9.25, 1.55], [5.95, 11.96, 0.34], [6.32, 9.9, 13.32], [4.63, 4.55, 10.65], [10.96, 5.76, 5.6], [5.48, 1.1, 0.95], [0.67, 14.42, 6.68], [13.19, 1.55, 11.37], [9.42, 7.85, 12.35], [13.76, 5.17, 12.64], [7.07, 1.55, 7.86], [11.89, 4.37, 1.83], [0.86, 1.82, 9.93], [10.74, 8.42, 3.11], [3.06, 10.98, 7.86], [6.53, 12.84, 10.79], [9.76, 1.67, 1.88], [8.05, 4.08, 13.47], [13.15, 7.27, 1.79], [4.55, 10.76, 11.2], [1.4, 7.39, 4.88], [4.16, 8.91, 6.1], [6.21, 9.32, 2.71], [9.36, 13.94, 5.1], [10.56, 5.48, 13.6], [3.04, 12.08, 0.3], [3.06, 2.8, 0.95]], "Se": [[9.93, 7.54, 9.8], [12.82, 9.97, 10.51], [11.34, 11.0, 2.6], [9.98, 1.64, 14.27], [0.49, 5.07, 10.65], [3.76, 3.7, 3.37], [7.75, 10.66, 4.24], [13.91, 6.54, 4.27], [12.83, 13.6, 7.56], [4.72, 4.52, 14.62], [11.54, 4.43, 11.42], [12.24, 9.3, 14.16], [1.26, 11.8, 6.14], [13.12, 7.07, 7.67], [3.95, 10.31, 3.72]], "Te": [[6.11, 6.8, 4.28], [2.82, 1.59, 12.77], [4.64, 8.08, 14.64], [13.09, 14.88, 3.82], [8.8, 11.21, 11.39], [1.41, 14.04, 9.38], [9.02, 14.05, 8.51], [1.4, 8.9, 8.98], [9.56, 5.46, 3.03], [7.01, 6.43, 12.06], [9.08, 8.56, 0.78], [0.83, 5.07, 1.14], [4.58, 7.1, 8.67], [8.98, 13.92, 2.25], [10.38, 10.42, 7.2], [3.11, 0.94, 5.89], [1.84, 5.13, 6.55], [1.13, 0.66, 1.97], [13.1, 13.84, 12.0], [5.76, 3.83, 6.67], [14.74, 9.63, 2.96], [14.47, 12.2, 0.78], [0.65, 8.29, 14.1], [14.16, 2.64, 13.82], [9.9, 4.03, 7.49], [14.39, 2.43, 7.48], [5.56, 12.94, 6.96], [8.3, 2.81, 10.39]]}}, "density": {"method": "The volume that VASP's r²SCAN+rVV10 gave after the learned potential's quench.", "known_error": "It was about 4% under the measured density in 32 chalcogenide glasses and films.", "g_per_cm3": 5.83}, "thermal_conductivity": {"method": "Calculated by the harmonic theory of Allen and Feldman, in r²SCAN+rVV10 without spin, by our plane-wave PAW DFT code. That relaxed the cell's atoms again at its volume, to 0.003 eV/Å, and found its force constants by perturbation theory, at 300 eV and Γ. They were interpolated to 4×4×4 wavevectors. The long-ranged forces of the Born charges are left out in this cell, where the filled and empty levels at that k-point, which may be a defect's, lie within 0.5 eV, and the levels there are smeared by 0.05 eV. A mode's diffusivity sums its couplings to the others by the heat flux, and we gave that sum's delta function a Gaussian's standard deviation of 0.28 meV, which is four spacings of the lower half of the modes. The modes have Bose–Einstein statistics, and the structure is frozen at every temperature. Anharmonicity, the long free paths of sound waves, any electrons' heat and a film's interfaces are left out.", "known_error": "It usually reads low, and it failed its check on changes. For about 35 chalcogenide glasses and films at room temperature, it gave a median of about 0.75 of the measured value, and 0.6 to 1.15 for eight in ten. Most bulk selenides read about 0.7, as did Ge₂Sb₂Te₅, the best-measured film, while one laboratory's films and two Te-rich glasses mostly read high. It followed the changes among bulk Ge–Ga–Se glasses, but among like tellurides it did worse than assuming none. Other temperatures are unchecked, and many such glasses soften or crystallise below 600 K.", "at_300_k_w_per_m_k": 0.163, "along_x_y_and_z_at_300_k_w_per_m_k": [0.161, 0.172, 0.155], "by_temperature_w_per_m_k": {"100 K": 0.152, "150 K": 0.158, "200 K": 0.161, "250 K": 0.162, "300 K": 0.163, "400 K": 0.163, "500 K": 0.163, "600 K": 0.164}}, "notes_on_the_results": {"remarks": ["4 of the 6 melts showed Bragg peaks at first, and ended amorphous only when cooled again, faster."]}, "run_times": ["r²SCAN+rVV10 relaxation, perturbation theory and Allen–Feldman sums in our DFT code (101 atoms): 2,984 s on 16 vCPUs (AMD EPYC)."]}